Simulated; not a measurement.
{"formula": "CsIn2TiCl6", "space_group": "C2/m", "property": "effective masses", "method": {"name": "r²SCAN+U+rVV10 without spin–orbit coupling or phonons, as the bare bands' conductivity masses, averaged over each edge's carriers at 300 K", "program": "The DFT code and BoltzTraP2 26.3.1"}, "notes": ["A carrier's mass is the harmonic mean over directions.", "The distance to the next band is the least at one k-point, among the states within 0.1 eV of the edge.", "The masses are averaged over magnetic domains.", "Spin–orbit coupling on its heavy atoms can change the masses markedly.", "The moments are held in their order, which a real crystal may have lost at 300 K. Another order, even of nearly the same energy, can halve or double a heavy mass.", "Values are capped at 50 mₑ. A heavier mass is only rough, and the interpolation's noise can make it far too light.", "These masses can depend strongly on the U, and with the same U two codes differed by a quarter in one of our tests. Real carriers in such a crystal may hop as small polarons, which are left out.", "The remaining notes are on the crystal's structure and ground state.", "In our tests on five chlorides and bromides, the gap in r²SCAN with a U was up to 1.5 eV too narrow.", "r²SCAN+U+rVV10 can choose the wrong magnetic order, or give one to a crystal that really has none.", "A U can give moments to a compound with one d electron that really has none, as it does the metal SrVO₃, and VO₂, whose ions really pair.", "With a U, an order of the d orbitals can distort a crystal far more than it really does."], "caution": "Some of these results are doubtful; see the notes after them.", "values": {"electron_mass_mₑ": 23, "electron_masses_by_direction_mₑ": {"at 5° from the normal to the bc plane": 16, "at 5° from c": 24, "along b": 37}, "electron_density_of_states_mass_mₑ": 10, "effective_density_of_conduction_states_at_300_K_per_cm3": 8.4e+20, "distance_to_the_next_conduction_band_of_its_spin_eV": 0.0, "hole_mass_mₑ": 4.3, "hole_masses_by_direction_mₑ": {"along a": 2.1, "along b": 4.7, "normal to the ab plane": "over 50"}, "hole_density_of_states_mass_mₑ": 5.9, "effective_density_of_valence_states_at_300_K_per_cm3": 3.6e+20, "distance_to_the_next_valence_band_of_its_spin_eV": 0.71}, "structure": {"cell": {"a": 11.811, "b": 7.018, "c": 8.238, "beta": 112.71}, "sites": [["Cs", "2a", 0, 0, 0], ["In", "4i", 0.2101, 0, 0.679], ["Ti", "2d", 0, 0.5, 0.5], ["Cl", "4i", 0.323, 0, 0.2315], ["Cl", "8j", 0.0929, 0.2541, 0.3779]], "relaxed_in": "r²SCAN+U+rVV10 (U = 1.4 eV on Ti)", "starting_structure": "a calculated one from the Alexandria database"}, "ground_state": {"method": "r²SCAN+U+rVV10", "program": "dft", "energy_above_hull_meV_per_atom": 45, "magnetic_order": "antiferromagnetic"}, "notes_on_the_results": {"notes": ["Holes: 2.12 mₑ along a, 4.71 along b and 69 normal to the ab plane, with a harmonic mean of 4.30. Their density-of-states mass, with all bands and valleys, is 5.91 mₑ. At the edge's own wavevector, the next band of its spin lies 0.85 eV lower. Among the states within 0.1 eV of the edge, that vertical distance falls to about 0.71 eV.", "The magnetic cell is twice as large as the crystal's primitive cell. That folds the bands, so the next band can be the same one, brought from another wavevector.", "The remaining notes are on the crystal's structure and ground state.", "The crystal's relaxation began in space group R3 with 10 atoms in the primitive cell, and didn't keep that symmetry, though it ended within 0.03 Å of some that it had lacked."], "on_the_method": {"known_error": "We have no test on magnets or on bands as narrow as its electrons' and holes', whose masses depend strongly on the functional and the U, and whose real carriers often hop as small polarons."}}, "run_times": {"this_property": ["r²SCAN+U+rVV10 single point with band energies, 5 runs (20 atoms, 72 k-points, spin-polarised): from 37 s (bands at 7 k-points) to 5.3 min (bands at 288 k-points) on 16 vCPUs (Intel Xeon), summing to 17 min.", "BoltzTraP2, band interpolation and Boltzmann transport (20 atoms, 6 bands, 301 irreducible k-points): 3 s on 4 vCPUs (AMD EPYC).", "Together these used 4.5 vCPU-hours."]}}